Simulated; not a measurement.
{"formula": "Cu2ZnZrS4", "space_group": "I-42m", "property": "elastic stiffness", "method": {"name": "r²SCAN, from the stresses under strains of about 1% with the atoms relaxed, at 0 K", "program": "dft", "known_error": "In our tests of r²SCAN on semiconductors and insulators without moments, the bulk modulus was typically 6% from the measured one (167 crystals), and the shear modulus 4%, mostly too high (57)."}, "notes": ["The constants are the independent ones, in Voigt's notation, with x along a and y in the plane of a and b.", "The first three moduli are a polycrystal's, as Hill's means of Reuss's and Voigt's bounds, and they give the sound speeds and the Debye temperature. The hydrostatic bulk modulus is a single crystal's, in the limit of zero pressure. The minimum conductivity is Cahill's estimate of what vibrations alone would carry in the same solid fully disordered, at high temperature, and isn't the crystal's.", "An elastically stable crystal can still have unstable vibrations.", "The remaining notes are on the crystal's structure and ground state.", "r²SCAN puts Cu's and Ag's filled d levels too high, so such a compound's gap is typically 0.6 to 1.1 eV too narrow, and can close."], "structure": {"cell": {"a": 5.475, "c": 10.6}, "sites": [["Cu", "4d", 0, 0.5, 0.25], ["Zn", "2a", 0, 0, 0], ["Zr", "2b", 0, 0, 0.5], ["S", "8i", 0.2421, 0.2421, 0.1317]], "relaxed_in": "r²SCAN", "starting_structure": "a calculated one from the Alexandria database"}, "values": {"bulk_modulus_GPa": 79.5, "shear_modulus_GPa": 18.4, "young_modulus_GPa": 51.3, "poisson_ratio": 0.39, "elastically_stable": true, "elastic_constants_GPa": {"C11": 98.2, "C12": 78.0, "C13": 68.0, "C33": 93.4, "C44": 21.3, "C66": 30.6}, "density_g_per_cm3": 4.31, "hydrostatic_bulk_modulus_GPa": 79.2, "bulk_modulus_bounds_GPa": [79.2, 79.8], "shear_modulus_bounds_GPa": [17.1, 19.7], "universal_anisotropy_index": 0.76, "bulk_over_shear_modulus": 4.32, "young_moduli_along_x_y_z_GPa": [32.0, 32.0, 40.9], "linear_compressibilities_along_x_y_z_per_TPa": [3.52, 3.52, 5.58], "longitudinal_sound_speed_km_per_s": 4.92, "transverse_sound_speed_km_per_s": 2.07, "mean_sound_speed_km_per_s": 2.34, "debye_temperature_K": 257, "minimum_lattice_thermal_conductivity_W_per_m_K": 0.69}, "ground_state": {"method": "r²SCAN", "program": "dft", "energy_above_hull_meV_per_atom": 68, "magnetic_order": "none"}, "run_times": {"this_property": ["r²SCAN relaxation in a fixed cell for the elastic constants, 2 runs (8 atoms, 147 k-points, 4 steps): 11 s each on 16 vCPUs (AMD EPYC).", "r²SCAN relaxation in a fixed cell for the elastic constants, 3 runs (8 atoms, 147 k-points): from 10 s (1 step) to 35 s (5 steps) on 4 vCPUs (AMD EPYC), summing to 73 s.", "Together these used 11 vCPU-minutes."]}}